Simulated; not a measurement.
{"formula": "LaYS3", "space_group": "Pnma", "property": "band gap under pressure", "method": {"name": "r²SCAN+rVV10, from cells of slightly less and more volume with the shape and atoms relaxed, at 0 K", "program": "dft", "known_error": "In our tests of r²SCAN on nine mostly stiff crystals without moments, the gap's dE/d ln V was on average 1.0 eV from the measured one and its dE/dP 7 meV per GPa, though a soft crystal's error per GPa can be many times that."}, "notes": ["The remaining notes are on the crystal's structure and ground state.", "The gap in r²SCAN+rVV10 is typically 20 to 30% too narrow, by our tests."], "caution": "The crystal's structure or ground state is in some doubt; see the notes after the results.", "structure": {"cell": {"a": 7.423, "b": 9.981, "c": 6.764}, "sites": [["La", "4c", 0.0918, 0.25, 0.4653], ["Y", "4a", 0, 0, 0], ["S", "4c", 0.4458, 0.25, 0.6426], ["S", "8d", 0.1869, 0.5704, 0.6777]], "relaxed_in": "r²SCAN+rVV10", "starting_structure": "a guess, made by putting other elements into another crystal's structure, and relaxing or resizing it with learned potentials"}, "values": {"gap_slope_with_pressure_meV_per_GPa": -18.7, "gap_slope_with_log_volume_eV": 1.3, "least_direct_gap_slope_with_log_volume_eV": 1.3, "hydrostatic_bulk_modulus_GPa": 69.4}, "ground_state": {"method": "r²SCAN+rVV10", "program": "dft", "energy_above_hull_meV_per_atom": 26, "band_gap_eV": 2.64, "magnetic_order": "none"}, "notes_on_the_results": {"notes": ["With 2% less and more volume (steps of 0.02 in ln V), and the shape and atoms relaxed, the pressure changes by +1.44 and −1.34 GPa, which is a bulk modulus of 69.4 GPa. Each 1% of volume changes a by 0.13%, b by 0.44% and c by 0.43%.", "The r²SCAN+rVV10 gap changes by −29 meV when squeezed and by +23 meV when stretched, so dE/d ln V is 1.30 eV and dE/dP is −18.7 meV per GPa.", "The gap stays direct, so the least direct gap has nearly the same slope.", "The remaining notes are on the crystal's structure and ground state.", "The crystal lies 26 meV per atom above another structure of this formula, one from the Materials Project in space group P2_1/m."]}, "run_times": {"this_property": ["r²SCAN+rVV10 relaxation in a fixed cell, 6 runs (20 atoms, 90 k-points): from 10 s (2 steps) to 41 s (4 steps) on 16 vCPUs, summing to 1.8 min.", "r²SCAN+rVV10 single point with band energies, 3 runs (20 atoms, 24 k-points, bands at 33 k-points): 7 to 11 s each on 16 vCPUs (AMD EPYC), summing to 26 s.", "Together these used 36 vCPU-minutes."]}}